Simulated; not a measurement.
{"formula": "K2LaNb5O15", "space_group": "P4/mbm", "property": "relaxed structure and formation energy", "method": {"name": "r²SCAN", "program": "dft", "known_error": "On oxides and halides in our tests, it missed measured formation enthalpies by 0.07 eV per atom and volumes by 1% on average. Its competing phases and elements may have used any of our builds. Put on one zero, their energies agreed within 0.13 meV per atom in nine of ten, but about one magnetic run in fifty ended in another state."}, "notes": ["A learned potential took the relaxation's first steps, and DFT finished it. No distortion of lower symmetry was looked for, except any that an order of spins or orbitals brings, so the crystal may be unstable against one.", "The hull is built from a list of measured and predicted phases of these elements, in the same method. Most of those were relaxed by a learned potential and then loosely by DFT, which in a few left the potential's cell as it was.", "In our tests the cohesive energies of 22 transition metals missed by 0.4 eV per atom on average, and a compound carries its elements' errors in proportion.", "A label such as Nb1 counts that element's sites, in the structure's order.", "The formation energy is relative to bcc K, double hcp La, bcc Nb and O₂ molecules.", "Our list of phases has no other structure of this formula, so none was compared.", "The gap in r²SCAN is typically 20 to 30% too narrow, by our tests."], "structure": {"cell": {"a": 12.624, "c": 3.919}, "sites": [["K", "4g", 0.1709, 0.6709, 0], ["La", "2a", 0, 0, 0], ["Nb", "2c", 0, 0.5, 0.5], ["Nb", "8j", 0.0762, 0.2146, 0.5], ["O", "2d", 0, 0.5, 0], ["O", "4h", 0.2839, 0.7839, 0.5], ["O", "8i", 0.0789, 0.1936, 0], ["O", "8j", 0.0016, 0.6571, 0.5], ["O", "8j", 0.0606, 0.8664, 0.5]], "relaxed_in": "r²SCAN", "before_relaxation": {"source": "a calculated one from the Materials Project", "space_group": "P4/mbm", "cell": {"a": 12.808, "c": 3.977}, "sites": [["K", "4g", 0.1711, 0.6711, 0], ["La", "2a", 0, 0, 0], ["Nb", "2c", 0, 0.5, 0.5], ["Nb", "8j", 0.0757, 0.214, 0.5], ["O", "2d", 0, 0.5, 0], ["O", "4h", 0.2849, 0.7849, 0.5], ["O", "8i", 0.0768, 0.1929, 0], ["O", "8j", 0.0016, 0.6571, 0.5], ["O", "8j", 0.061, 0.8672, 0.5]]}}, "values": {"formation_energy_eV_per_atom": -3.0, "energy_above_hull_meV_per_atom": 0, "cohesive_energy_eV_per_atom": 6.5, "band_gap_eV": 2.43, "gap_is_direct": false, "least_direct_gap_eV": 2.76, "density_g_per_cm3": 4.9, "volume_Å3_per_atom": 13.58, "magnetic_order": "none", "dimensions_of_bonding": 3, "is_polar": false, "nearest_neighbours_Å": {"Nb–O": 1.89, "La–O": 2.64, "K–O": 2.81}, "neighbours": {"K": "13 O at 2.81 to 3.44 Å [2 more O at 3.59 Å]", "La": "12 O (4 at 2.64 and 8 at 2.70 Å) [LaO₁₂ cuboctahedron]", "Nb1 and Nb2": "6 O at 1.89 to 2.07 Å [NbO₆ octahedron, angles 80 to 97°]", "O1": "2 Nb at 1.96 Å (180° apart) and 2 K at 3.05 Å", "O2 and O4": "2 Nb at 1.89 to 1.98 Å (143 to 148° apart) and 2 K at 2.81 to 2.90 Å", "O3": "2 Nb at 1.98 Å (164° apart), 1 La at 2.64 Å and 1 K at 3.17 Å", "O5": "2 Nb at 2.01 and 2.07 Å (170° apart), 2 La at 2.70 Å and 2 K at 3.44 Å"}, "shortest_distances_of_other_pairs_Å": {"La–Nb": 3.48, "K–Nb": 3.63, "Nb–Nb": 3.73, "K–K": 3.92, "La–La": 3.92}, "lowest_mixture_of_other_formulas": [{"formula": "KNb5O13", "space_group": "Pbcm", "share_of_atoms": 0.413, "formation_energy_eV_per_atom": -2.877, "structure_is_from": "the Materials Project"}, {"formula": "KNbO3", "space_group": "R3m", "share_of_atoms": 0.326, "formation_energy_eV_per_atom": -2.777, "structure_is_from": "the Materials Project"}, {"formula": "LaNbO4", "space_group": "C2/c", "share_of_atoms": 0.261, "formation_energy_eV_per_atom": -3.424, "structure_is_from": "the Materials Project"}], "energy_above_that_mixture_meV_per_atom": -13}, "notes_on_the_results": {"notes": ["Through its 12 O, La shares faces with 2 La and 8 Nb. Through its 6 O, Nb1 shares corners with 6 Nb (Nb–O–Nb 148 to 180°). Through its 6 O, Nb2 shares faces with 2 La, and corners with 6 Nb (Nb–O–Nb 143 to 170°). That count leaves out K.", "The relaxed crystal is itself among the listed phases, one from the Materials Project, and the Materials Project or the COD lists a sample in its space group.", "No moments survive from a start with parallel spins.", "The band gap is indirect, from a point near k = (0.33, 0.33, 0.5) to a point near k = (0.22, 0.22, 0). The least direct gap lies at a point near k = (0.33, 0.33, 0). Here k is in the reciprocal axes of the conventional cell."]}, "run_times": {"relaxation_and_ground_state": ["The learned potential PET-MAD, first guess at the structure, which DFT may not use (46 atoms): 15 s on 4 vCPUs (AMD EPYC).", "r²SCAN single point (46 atoms, 16 k-points, spin-polarised): 28 s on 4 vCPUs (AMD EPYC).", "r²SCAN single point (46 atoms, 90 k-points): 15 s on 16 vCPUs (AMD EPYC).", "r²SCAN relaxation (46 atoms, 16 k-points, 5 steps): 14 s on 16 vCPUs (AMD EPYC).", "r²SCAN single point with band energies, 3 runs (46 atoms, 16 k-points): from 12 s (bands at 9 k-points) to 24 s (bands at 41 k-points) on 16 vCPUs (AMD EPYC), summing to 51 s.", "Together these used 24 vCPU-minutes."]}}